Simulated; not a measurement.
{"formula": "RbNaPb2As2", "space_group": "P3m1", "property": "spin–orbit splittings at the band edges", "method": {"name": "r²SCAN with spin–orbit coupling", "program": "dft", "known_error": "In our tests on 11 semiconductors with no atom heavier than tellurium, r²SCAN's split-off energies were typically 5% under the measured ones (in Carrier and Wei, arXiv:cond-mat/0403409), while its gaps are usually too narrow, and its spin splittings have had only one test against measurement (Sakano et al., arXiv:1205.3005)."}, "notes": ["The bands, and so the gap, were made self-consistent with spin–orbit coupling, with no atom moved.", "Coordinates of k are in the reciprocal axes of the conventional cell.", "The remaining notes are on the crystal's structure and ground state.", "The ground state's two gaps alone don't show whether spin–orbit coupling has inverted the bands.", "Without spin–orbit coupling, the gap in r²SCAN+rVV10 of a compound of Pb, Bi or Po can be far wider than the real one, as it is in PbTe and Bi₂Te₃.", "With spin–orbit coupling a gap in r²SCAN+rVV10 is usually too narrow, unless the bands are inverted, so it needn't be nearer the real one than the gap without."], "caution": "Some of these results are doubtful; see the notes after them.", "values": {"r²SCAN_gap_without_the_coupling_eV": 0.47, "r²SCAN_gap_with_the_coupling_eV": 0.28, "valence_top_at": "near k = (0.04, 0.04, 0)", "conduction_bottom_at": "near k = (0.02, 0.02, 0)", "valence_spin_splitting_meV": 130, "conduction_spin_splitting_meV": 240, "conduction_spin_splitting_coefficient_α_eV_Å": 2.0}, "structure": {"cell": {"a": 4.255, "c": 11.932}, "sites": [["Rb", "1a", 0, 0, 0], ["Na", "1b", "1/3", "2/3", 0.4957], ["Pb", "1c", "2/3", "1/3", 0.3029], ["Pb", "1c", "2/3", "1/3", 0.7532], ["As", "1a", 0, 0, 0.6367], ["As", "1b", "1/3", "2/3", 0.1887]], "relaxed_in": "r²SCAN+rVV10", "starting_structure": "a calculated one from the Open Quantum Materials Database"}, "ground_state": {"method": "r²SCAN+rVV10", "program": "dft", "energy_above_hull_meV_per_atom": 3, "magnetic_order": "none"}, "notes_on_the_results": {"notes": ["In so narrow a gap the coupling may have inverted the bands, which this calculation doesn't check.", "Without the coupling, neither edge is a threefold level that lies clear of the other bands, so no split-off energy is given.", "Spins at the valence edge: the band's two branches lie 134 meV apart. The edge lies 0.131 Å⁻¹ from Γ, where time reversal makes them meet, and 451 meV higher than the band there. That is more than the splitting, so the edge has been moved by something else, and no linear coefficient describes it. Close to Γ the band's branches part by 2αk, with α of 0.34 eV Å across [0 0 1] and next to nothing along it, which doesn't count as the edge's.", "Spins at the conduction edge: the band's two branches lie 242 meV apart. The edge lies 0.062 Å⁻¹ from Γ, where time reversal makes them meet, and 72 meV lower than the band there. Near Γ they part by 2αk, with a linear coefficient α of 1.99 eV Å across [0 0 1] and next to nothing along it. The spins circle round the point at right angles to k, in Rashba's pattern. Their component along any one axis makes up at most 50% of their squared length, with each direction of k weighted by its splitting squared. Rashba's pattern makes up 100% of the spins' squared length, with the same weights."]}, "run_times": {"this_property": ["r²SCAN single point, 2 runs (6 atoms): 12 s (54 k-points) and 18 s (243 k-points) on 4 vCPUs (Intel Xeon).", "r²SCAN single point with band energies, 3 runs (6 atoms, 144 k-points): from 18 s (bands at 20 k-points) to 41 s (bands at 123 k-points) on 4 vCPUs (Intel Xeon), summing to 81 s.", "r²SCAN+SOC single point with band energies (6 atoms, 144 k-points, with a search for the band edges over many further k-points): 54 s on 16 vCPUs (Intel Xeon).", "Together these used 22 vCPU-minutes."]}}